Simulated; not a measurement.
{"formula": "C24H12Br2F8N6O2", "space_group": "P-1", "property": "band gap", "method": {"name": "HSE06, without phonons or spin–orbit coupling, but for the values that name the coupling", "program": "dft", "known_error": ""}, "notes": ["HSE06's band edges were sought on its k-mesh, at points where the ground state's bands lie at or near their edges, and where its own levels pointed to a narrower gap. So a place that symmetry doesn't fix is usually taken from those bands, and is only rough.", "Coordinates of k are in the reciprocal axes of the conventional cell."], "values": {"band_gap_eV": 2.99, "gap_type": "direct", "valence_top_at": "near k = (0.31, 0.29, 0.13)", "conduction_bottom_at": "near k = (0.31, 0.29, 0.13)", "least_direct_gap_eV": 2.99, "band_gap_with_spin_orbit_eV": 2.99}, "structure": {"cell": {"a": 8.203, "b": 8.2, "c": 9.772, "alpha": 104.92, "beta": 102.56, "gamma": 101.01}, "sites": [["C", "2i", 0.0118, 0.2703, 0.2056], ["C", "2i", 0.0718, 0.4018, 0.3398], ["C", "2i", 0.0907, 0.1325, 0.1852], ["C", "2i", 0.1876, 0.1781, 0.7614], ["C", "2i", 0.197, 0.3116, 0.8852], ["C", "2i", 0.2091, 0.3936, 0.4479], ["C", "2i", 0.2237, 0.1319, 0.3013], ["C", "2i", 0.3127, 0.0854, 0.7633], ["C", "2i", 0.3302, 0.3622, 0.0165], ["C", "2i", 0.3324, 0.5068, 0.1393], ["C", "2i", 0.4475, 0.135, 0.8917], ["C", "2i", 0.456, 0.2687, 0.0149], ["H", "2i", 0.0159, 0.512, 0.3608], ["H", "2i", 0.094, 0.7287, 0.8823], ["H", "2i", 0.231, 0.5746, 0.1242], ["H", "2i", 0.2633, 0.496, 0.5535], ["H", "2i", 0.284, 0.0243, 0.2889], ["H", "2i", 0.4605, 0.2766, 0.5526], ["O", "2i", 0.4317, 0.6964, 0.3621], ["N", "2i", 0.0471, 0.9898, 0.0556], ["N", "2i", 0.2834, 0.2611, 0.4288], ["N", "2i", 0.4515, 0.5558, 0.2622], ["Br", "2i", 0.3065, 0.9067, 0.5976], ["F", "2i", 0.0561, 0.1397, 0.6412], ["F", "2i", 0.0716, 0.3954, 0.8771], ["F", "2i", 0.4071, 0.6917, 0.8684], ["F", "2i", 0.4238, 0.943, 0.102]], "relaxed_in": "r²SCAN+rVV10", "starting_structure": "a measured one from the Crystallography Open Database"}, "ground_state": {"method": "r²SCAN+rVV10", "program": "dft", "energy_above_hull_meV_per_atom": 413, "band_gap_eV": 2.06, "magnetic_order": "none"}, "notes_on_the_results": {"notes": ["The conduction bands are as low at the zone-boundary point k = (0.5, −0.5, 0), to within 0.01 eV.", "Spin–orbit coupling doesn't change the gap in r²SCAN on this structure, and so is taken not to change HSE06's."]}, "run_times": {"this_property": ["HSE06 single point with band energies (54 atoms, 18 k-points, bands at 8 k-points): 39 s on 32 vCPUs (Intel Xeon).", "r²SCAN single point, 2 runs (54 atoms): 6 s (18 k-points) and 25 s (80 k-points) on 16 vCPUs (Intel Xeon).", "r²SCAN single point with band energies, 3 runs (54 atoms, 18 k-points): from 13 s (bands at 15 k-points) to 23 s (bands at 98 k-points) on 16 vCPUs (Intel Xeon), summing to 54 s.", "r²SCAN+SOC single point with band energies (54 atoms, 18 k-points, with a search for the band edges over many further k-points): 33 s on 16 vCPUs (Intel Xeon).", "Together these used 52 vCPU-minutes.", "Of these, the runs added for a study of the band edges with spin–orbit coupling (methods run: r²SCAN, r²SCAN+SOC) used 31 vCPU-minutes.", "A calculation may also rest on runs that weren't added for it."]}}